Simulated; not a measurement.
{"series": "Zn adatoms at steps of Ir", "what_changes": "the step", "about": "These values are gathered from the members' own records, and the series may have further members that aren't given here. A pair of members is compared in the methods that have both. The methods disagree on it if two put it in opposite orders, each by more than any stated margin, and it's otherwise too close to tell if one is within that margin. Signs are counted likewise. A percentage is null where the mean size is within the margin. Agreement between methods doesn't show that they're right.", "quantities": [{"quantity": "barrier for hopping along the step's foot, in eV", "methods_and_checks": ["Plane-wave PAW in the DFT code. Sites and paths were searched on a learned potential that was corrected to each member's first method, and were converged in every semilocal one, while any hybrid's values are single points. The steps lie only four to six rows apart, and wider terraces weren't tried. That, the slab's thinness and its k-mesh can each move a small value by a large part of itself. A barrier for hopping is the highest saddle on the lowest route that was found from the adatom's lowest site to a copy of it, less that site's energy. Against 5 measured barriers along steps, r²SCAN+rVV10's median error is 35% (0.27 eV), and against 10 measured Ehrlich–Schwoebel barriers it is 0.15 eV (120% of their mean size), with 0.68 eV the worst. PBEsol's are 39% and 136%, and RPBE's 30% and 98%. Always guessing the median measured value would err by 18% and 0.05 eV (44%), so both miss our marks. It was noticed afterwards that one measured descent probably counts from a trap at the step's brink. Counted so, r²SCAN+rVV10's median error falls to 0.10 eV (85%), which still misses. Real steps have kinks, at which descent can be easier."], "members": [{"member": "a B step (with a triangular microfacet) of Ir(111)", "note": "Its own record lists a doubt.", "r²SCAN+rVV10": 0.3, "PBEsol": 0.315, "RPBE": 0.218}, {"member": "a close-packed step of Ir(100)", "r²SCAN+rVV10": 0.591, "PBEsol": 0.576, "RPBE": 0.474}, {"member": "an A step (with a square microfacet) of Ir(111)", "r²SCAN+rVV10": 0.647, "PBEsol": 0.632, "RPBE": 0.53}], "agreement": {"margin": 0.02, "all methods": {"on_each_member's_sign": {"agree": 3, "disagree": 0}, "on_each_pair's_order": {"agree": 3, "disagree": 0}}, "PBEsol against r²SCAN+rVV10": {"on_each_member's_sign": {"agree": 3, "disagree": 0}, "on_each_pair's_order": {"agree": 3, "disagree": 0}, "mean_difference": -0.005, "mean_absolute_difference_as_percent_of_the_mean_size": 2.9, "mean_absolute_difference_in_changes_between_members_as_percent_of_their_mean_size": 8.6}, "RPBE against r²SCAN+rVV10": {"on_each_member's_sign": {"agree": 3, "disagree": 0}, "on_each_pair's_order": {"agree": 3, "disagree": 0}, "mean_difference": -0.105, "mean_absolute_difference_as_percent_of_the_mean_size": 20.5, "mean_absolute_difference_in_changes_between_members_as_percent_of_their_mean_size": 10.1}}}, {"quantity": "Ehrlich–Schwoebel barrier, by a hop, in eV", "methods_and_checks": ["Plane-wave PAW in the DFT code. Sites and paths were searched on a learned potential that was corrected to each member's first method, and were converged in every semilocal one, while any hybrid's values are single points. The steps lie only four to six rows apart, and wider terraces weren't tried. That, the slab's thinness and its k-mesh can each move a small value by a large part of itself. An Ehrlich–Schwoebel barrier is the descent's saddle less that of the terrace's hop. Against 5 measured barriers along steps, r²SCAN+rVV10's median error is 35% (0.27 eV), and against 10 measured Ehrlich–Schwoebel barriers it is 0.15 eV (120% of their mean size), with 0.68 eV the worst. PBEsol's are 39% and 136%, and RPBE's 30% and 98%. Always guessing the median measured value would err by 18% and 0.05 eV (44%), so both miss our marks. It was noticed afterwards that one measured descent probably counts from a trap at the step's brink. Counted so, r²SCAN+rVV10's median error falls to 0.10 eV (85%), which still misses. Real steps have kinks, at which descent can be easier."], "members": [{"member": "a B step (with a triangular microfacet) of Ir(111)", "note": "Its own record lists a doubt.", "r²SCAN+rVV10": 0.038, "PBEsol": 0.0, "RPBE": -0.05}, {"member": "a close-packed step of Ir(100)", "r²SCAN+rVV10": 0.269, "PBEsol": 0.222, "RPBE": 0.175}, {"member": "an A step (with a square microfacet) of Ir(111)", "r²SCAN+rVV10": -0.048, "PBEsol": -0.088, "RPBE": -0.116}], "agreement": {"margin": 0.02, "all methods": {"on_each_member's_sign": {"agree": 2, "disagree": 1}, "on_each_pair's_order": {"agree": 3, "disagree": 0}}, "PBEsol against r²SCAN+rVV10": {"on_each_member's_sign": {"agree": 2, "disagree": 0, "too_close_to_tell": 1}, "on_each_pair's_order": {"agree": 3, "disagree": 0}, "mean_difference": -0.0417, "mean_absolute_difference_as_percent_of_the_mean_size": 35.2, "mean_absolute_difference_in_changes_between_members_as_percent_of_their_mean_size": 2.8}, "RPBE against r²SCAN+rVV10": {"on_each_member's_sign": {"agree": 2, "disagree": 1}, "on_each_pair's_order": {"agree": 3, "disagree": 0}, "mean_difference": -0.0833, "mean_absolute_difference_as_percent_of_the_mean_size": 70.4, "mean_absolute_difference_in_changes_between_members_as_percent_of_their_mean_size": 8.2}}}, {"quantity": "energy at the step's foot, from the terrace, in eV", "methods_and_checks": ["Plane-wave PAW in the DFT code. Sites and paths were searched on a learned potential that was corrected to each member's first method, and were converged in every semilocal one, while any hybrid's values are single points. The steps lie only four to six rows apart, and wider terraces weren't tried. That, the slab's thinness and its k-mesh can each move a small value by a large part of itself. It is negative where the step's foot binds the adatom more strongly than the terrace does. It wasn't checked against measurements."], "members": [{"member": "a B step (with a triangular microfacet) of Ir(111)", "note": "Its own record lists a doubt.", "r²SCAN+rVV10": -0.763, "PBEsol": -0.762, "RPBE": -0.554}, {"member": "a close-packed step of Ir(100)", "r²SCAN+rVV10": -0.183, "PBEsol": -0.187, "RPBE": -0.116}, {"member": "an A step (with a square microfacet) of Ir(111)", "r²SCAN+rVV10": -1.158, "PBEsol": -1.123, "RPBE": -0.914}], "agreement": {"margin": 0.02, "all methods": {"on_each_member's_sign": {"agree": 3, "disagree": 0}, "on_each_pair's_order": {"agree": 3, "disagree": 0}}, "PBEsol against r²SCAN+rVV10": {"on_each_member's_sign": {"agree": 3, "disagree": 0}, "on_each_pair's_order": {"agree": 3, "disagree": 0}, "mean_difference": 0.0107, "mean_absolute_difference_as_percent_of_the_mean_size": 1.9, "mean_absolute_difference_in_changes_between_members_as_percent_of_their_mean_size": 4.0}, "RPBE against r²SCAN+rVV10": {"on_each_member's_sign": {"agree": 3, "disagree": 0}, "on_each_pair's_order": {"agree": 3, "disagree": 0}, "mean_difference": 0.173, "mean_absolute_difference_as_percent_of_the_mean_size": 24.7, "mean_absolute_difference_in_changes_between_members_as_percent_of_their_mean_size": 18.2}}}, {"quantity": "adsorption energy at the step's foot, in eV", "methods_and_checks": ["Plane-wave PAW in the DFT code. Sites and paths were searched on a learned potential that was corrected to each member's first method, and were converged in every semilocal one, while any hybrid's values are single points. The steps lie only four to six rows apart, and wider terraces weren't tried. That, the slab's thinness and its k-mesh can each move a small value by a large part of itself. An adsorption energy is from the clean slab and the free atom, and is negative where the atom binds. Against 26 measured adsorption energies of metal atoms, nearly all on metals, r²SCAN+rVV10's median error is 26% (0.53 eV; always guessing the measured median gives 15%), and it binds too strongly in 21. That misses our mark of 10%."], "members": [{"member": "a B step (with a triangular microfacet) of Ir(111)", "note": "Its own record lists a doubt.", "r²SCAN+rVV10": -2.874, "PBEsol": -2.728, "RPBE": -1.778}, {"member": "a close-packed step of Ir(100)", "r²SCAN+rVV10": -3.278, "PBEsol": -3.082, "RPBE": -2.13}, {"member": "an A step (with a square microfacet) of Ir(111)", "r²SCAN+rVV10": -3.264, "PBEsol": -3.072, "RPBE": -2.123}], "agreement": {"margin": 0.02, "all methods": {"on_each_member's_sign": {"agree": 3, "disagree": 0}, "on_each_pair's_order": {"agree": 2, "disagree": 0, "too_close_to_tell": 1}}, "PBEsol against r²SCAN+rVV10": {"on_each_member's_sign": {"agree": 3, "disagree": 0}, "on_each_pair's_order": {"agree": 2, "disagree": 0, "too_close_to_tell": 1}, "mean_difference": 0.178, "mean_absolute_difference_as_percent_of_the_mean_size": 5.7, "mean_absolute_difference_in_changes_between_members_as_percent_of_their_mean_size": 12.4}, "RPBE against r²SCAN+rVV10": {"on_each_member's_sign": {"agree": 3, "disagree": 0}, "on_each_pair's_order": {"agree": 2, "disagree": 0, "too_close_to_tell": 1}, "mean_difference": 1.13, "mean_absolute_difference_as_percent_of_the_mean_size": 35.9, "mean_absolute_difference_in_changes_between_members_as_percent_of_their_mean_size": 12.9}}}]}